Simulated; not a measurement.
{"formula": "LiEu2H4", "space_group": "I4/mmm", "property": "Mössbauer parameters", "of": {"nucleus": "151Eu"}, "method": {"name": "r²SCAN", "program": "dft", "known_error": "In our tests its isomer shifts missed 26 measured ones by 1.3 mm/s on average, of a range of 14."}, "notes": ["The parameters are for atoms at rest. Velocities are for the γ ray of 21.54 keV. The coupling is eQVzz, for the ground level's tabulated quadrupole moment Q of +903 mb (Stone, IAEA, INDC(NDS)-0833, 2021).", "The isomer shift is against EuF₃, from the density at the nucleus by a straight line that is fitted to the measured shifts of 26 sites. It spreads the shifts of Eu(II) about half as widely again as they are measured. For Eu(III) it has held only in oxides and a fluoride. Beside Cl and Br, r²SCAN left that ion partly divalent, and its shift 4 mm/s too low. We haven't compared this nucleus's calculated couplings with measured ones.", "Spin–orbit coupling is left out, which can move the gradients at and beside Eu. In our tests it moved some heavy elements' by next to nothing, and Bi's in Bi₂Se₃ by over half.", "The gradients are those of the magnetic state, whose order, uneven filling of the orbitals or slight distortion can give a site a gradient or an asymmetry that the structure's symmetry forbids.", "In a metal, Eu that is really trivalent or of intermediate valence can come out too nearly divalent, with a shift that is several mm/s too low.", "The remaining notes are on the crystal's structure and ground state.", "r²SCAN puts Eu's filled 4f levels too high, which narrows the gap of a compound of divalent Eu or closes it, and its volume can be 5% too small.", "r²SCAN can choose the wrong magnetic order in a metal."], "values": {"sites": {"Eu": {"isomer_shift_mm_per_s": -9.6, "quadrupole_coupling_mm_per_s": -2.02, "Vzz_1e21_V_per_m2": -1.61, "asymmetry": 0, "Vzz_axis": "along c (towards a neighbouring H)"}}}, "structure": {"cell": {"a": 3.735, "c": 12.598}, "sites": [["Li", "2a", 0, 0, 0], ["Eu", "4e", 0, 0, 0.3553], ["H", "4c", 0, 0.5, 0], ["H", "4e", 0, 0, 0.1623]], "relaxed_in": "r²SCAN", "starting_structure": "a calculated one from the Alexandria database"}, "ground_state": {"method": "r²SCAN", "program": "dft", "energy_above_hull_meV_per_atom": 24, "magnetic_order": "ferromagnetic"}, "notes_on_the_results": {"notes": ["No hyperfine field is given, since in our tests at Eu and Gd its contact part was 3 to 8 times the whole measured field."]}, "run_times": {"this_property": ["r²SCAN single point with electric field gradients, 2 runs (7 atoms, spin-polarised): 29 s (2,304 k-points) and 47 s (4,608 k-points) on 16 vCPUs (Intel Xeon)."]}}